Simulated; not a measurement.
{"formula": "Ca2RhCu3Ge4", "space_group": "P-4m2", "property": "optical response and colour of a metal", "method": {"name": "r²SCAN", "program": "dft", "known_error": "In our tests on 21 metals, its reflectance near 633 nm missed the measured one by 4 percentage points in the median, but by 19 to 28 in copper, TiN and AuAl₂, and in an earlier test by 38 in VN."}, "notes": ["The spectrum is that of independent particles, without local fields or spin–orbit coupling. The free electrons' damping isn't calculated, but taken as 0.1 eV. The transitions between bands are smeared by 0.1 eV, and their lifetimes, which would smooth peaks and dips, are left out.", "A reflectance is a flat surface's at normal incidence, and the colour is that of its mirror reflection in daylight. They and ε are means over polarisations. The film is free-standing and has that mean ε, and the sunlight is AM1.5G. The sphere is far smaller than the wavelength, and a value for a range is a mean over photon energy. The dip is the lowest clear local minimum from 390 to 750 nm, and its place is only rough.", "r²SCAN puts the filled d bands of Cu too high, so any transitions from them begin too low, in a true metal by some tenths of an eV.", "The lowest plasmon is taken as the first energy at which ε₁ rises through zero with an ε₂ under 2, or under 5 if that zero is sharp. The strongest peak of energy loss can lie far higher. Over 8 eV ε₁ often grazes zero, so the plasmon can be many eV wide, and another zero could have counted. Its energy hasn't been tested against measurement."], "structure": {"cell": {"a": 4.14, "c": 10.157}, "sites": [["Ca", "2g", 0, 0.5, 0.2511], ["Rh", "1a", 0, 0, 0], ["Cu", "1b", 0.5, 0.5, 0], ["Cu", "2g", 0, 0.5, 0.6338], ["Ge", "1c", 0.5, 0.5, 0.5], ["Ge", "1d", 0, 0, 0.5], ["Ge", "2g", 0, 0.5, 0.8709]], "relaxed_in": "r²SCAN", "starting_structure": "a calculated one from the Alexandria database"}, "values": {"unscreened_plasma_energy_of_free_electrons_eV": 5.27, "least_unscreened_plasma_energy_over_polarisations_eV": 3.22, "polarisation_of_plasmon_and_onset": "across c", "lowest_plasmon_eV": 14.69, "interband_onset_eV": null, "reflectance_percent": {"450 nm": 41, "550 nm": 59, "633 nm": 69, "650 nm": 71}, "permittivity_at_633_nm": {"ε1": -11, "ε2": 11}, "dip_in_reflectance": {"wavelength_nm": 430, "reflectance_percent": 38}, "interband_ε2": {"0.5 eV": 56, "0.75 eV": 40, "1 eV": 36, "1.25 eV": 33, "1.5 eV": 20, "2 eV": 9.9, "3 eV": 8.1, "5 eV": 8.0}, "plasmonic_quality_−ε1/ε2_at_633_nm": 0.98, "colour_CIELAB": {"L*": 82, "a*": 0, "b*": 18, "C*": 18}, "sunlight_absorbed_by_an_opaque_piece_percent": 33, "daylight_through_a_10_nm_film_percent": 40, "width_of_hyperbolic_range_eV": 0.0, "absorption_of_a_small_sphere_in_water_um2_per_um3": {"400 to 700 nm": 27, "700 to 1350 nm": 4.0}, "mean_interband_ε2_from_800_to_2500_nm": 36}, "ground_state": {"method": "r²SCAN", "program": "dft", "energy_above_hull_meV_per_atom": 72, "magnetic_order": "none"}, "notes_on_the_results": {"notes": ["The free electrons' plasma energy is 5.27 eV (6.0 across c and 3.2 along c). The plasmon is given for light polarised across c, where the crystal conducts best. That polarisation's ε₁ first rises through zero at 4.30 eV, but with an ε₂ of 6.3 that is too damped to count as a plasmon. The lowest zero that is sharp, or has little loss, is the plasmon at 14.69 eV.", "Up to 8 eV, the mean ε₂ of the transitions between bands has a local peak of 9.0 at 3.6 eV. For light polarised across c, the ε₂ of the transitions between bands is already over 1 at 0.3 eV, the lowest energy that is looked at, so no onset is given. A clear window, in which it stays under 1 just above the plasmon, is looked for only where the plasmon lies under 5 eV.", "At 633 nm, by axis, ε is −13 + 8.9i across c and −6.1 + 14i along c. Depending on the polarisation, it reflects 75% across c and 58% along c, a contrast of 17 points.", "Between 0.5 and 5 eV, a small sphere of it in water absorbs with its most prominent peak at 2.72 eV, where its cross-section for each volume is 39 μm² per μm³ and ε is −2.9 + 6.5i for the polarisation that absorbs most. By 5 eV that cross-section has risen further, to 59. The sphere's plasmon needs ε₁ near −3.5 and a small ε₂.", "From 2.63 eV to 4.30 eV, ε₁ is negative for one polarisation and positive for another, and that is the widest of several such stretches. But to count as hyperbolic it has to be larger in size than ε₂ in both, and no such range is 0.05 eV wide. Within that stretch it comes nearest at 2.82 eV, where ε is −1.7 + 6.6i across c and 1.9 + 7.4i along c."]}, "run_times": {"this_property": ["r²SCAN single point with independent-particle optics (10 atoms, 384 k-points, 192-point k-mesh for the optics, 145 bands, k·p interpolation between the k-points): 2.8 min on 4 vCPUs (Intel Xeon)."]}}